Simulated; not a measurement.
{"formula": "SrHgAl2Br8", "space_group": "R-3", "property": "spin–orbit splittings at the band edges", "method": {"name": "r²SCAN with spin–orbit coupling", "program": "dft", "known_error": "In our tests on 11 semiconductors with no atom heavier than tellurium, r²SCAN's split-off energies were typically 5% under the measured ones (in Carrier and Wei, arXiv:cond-mat/0403409), while its gaps are usually too narrow, and its spin splittings have had only one test against measurement (Sakano et al., arXiv:1205.3005)."}, "notes": ["The bands, and so the gap, were made self-consistent with spin–orbit coupling, with no atom moved.", "The crystal has an inversion, which with time reversal keeps every level twofold, so no band's spins are split.", "Coordinates of k are in the reciprocal axes of the conventional cell.", "The remaining notes are on the crystal's structure and ground state.", "The gap of a halide in r²SCAN+rVV10 is typically 25 to 35% too narrow, by our tests."], "caution": "The crystal's structure or ground state is in some doubt; see the notes after the results.", "values": {"r²SCAN_gap_without_the_coupling_eV": 3.48, "r²SCAN_gap_with_the_coupling_eV": 3.48, "valence_top_at": "zone-boundary point k = (0.5, 0, 0.5)", "conduction_bottom_at": "Γ", "valence_spin_splitting_meV": 0, "valence_spin_splitting_coefficient_α_eV_Å": 0, "conduction_spin_splitting_meV": 0, "conduction_spin_splitting_coefficient_α_eV_Å": 0}, "structure": {"cell": {"a": 6.864, "c": 29.109}, "sites": [["Sr", "3a", 0, 0, 0], ["Hg", "3b", 0, 0, 0.5], ["Al", "6c", 0, 0, 0.2431], ["Br", "6c", 0, 0, 0.1661], ["Br", "18f", 0.0023, 0.3669, 0.9397]], "relaxed_in": "r²SCAN+rVV10", "starting_structure": "a calculated one from the Alexandria database"}, "ground_state": {"method": "r²SCAN+rVV10", "program": "dft", "energy_above_hull_meV_per_atom": 66, "magnetic_order": "none"}, "notes_on_the_results": {"notes": ["Without the coupling, neither edge is a threefold level that lies clear of the other bands, so no split-off energy is given.", "The remaining notes are on the crystal's structure and ground state.", "The crystal's relaxation moved far from the starting structure.", "The crystal's strongest bonds, judged by their lengths, formed layers before its relaxation, and now form a three-dimensional network."]}, "run_times": {"this_property": ["r²SCAN single point, 2 runs (12 atoms): 9 s (25 k-points) and 18 s (108 k-points) on 4 vCPUs (Intel Xeon).", "r²SCAN single point with band energies, 2 runs (12 atoms, 25 k-points): 8 s (bands at 51 k-points) and 13 s (bands at 47 k-points) on 16 vCPUs (Intel Xeon).", "r²SCAN+SOC single point with band energies (12 atoms, 25 k-points, with a search for the band edges over many further k-points): 8 s on 16 vCPUs (Intel Xeon).", "Together these used 9.5 vCPU-minutes."]}}